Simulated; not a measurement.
{"formula": "SrCN2", "space_group": "R-3m", "property": "point defect", "of": {"defect": "Y on Sr's site"}, "method": {"name": "DD-RSH-CAM supercell at one k-point, with the atoms held where r²SCAN left them after a search in PBEsol, and corrected for its size", "program": "VASP 6.6.1, with our DFT code for the band gap and the permittivities, and pydefect 0.10.1 for the correction", "known_error": "Seventeen donors' levels were 0.19 eV from measured ones on average, but the six deeper than 0.1 eV were 0.4 off and the worst 1.7."}, "notes": ["Charges from +1 to −1 were calculated, in a supercell of 48 atoms whose images lie 9.7 Å apart. There, at one mean-value k-point, away from Γ, VASP relaxed nine defect structures with PBEsol, and then, with r²SCAN, the best at each charge that the defect held. A relaxation stops, often at its first step in the second functional, once it is predicted to gain under 4 meV more in the first or 8 meV in the second, and that gain is counted. One that runs out of steps may have up to 50 meV left. The size correction (after Kumagai and Oba) uses a static permittivity of 6.2 to 9.5 by axis.", "This Y has its usual valence at a charge of +1, so at −1 the last electrons may be trapped on the host's atoms beside it. Only the nearest neighbours are listed, so longer bonds may be left out.", "The remaining notes are on the crystal's structure and ground state.", "The gap in r²SCAN is typically 20 to 30% too narrow, by our tests."], "caution": "Some of these results are doubtful; see the notes after them.", "values": {"host_band_gap_eV": 5.98, "stable_charges": [1, -1], "transition_levels": [{"charges": "+1/-1", "above_valence_band_eV": 5.49, "below_conduction_band_eV": 0.48}]}, "structure": {"cell": {"a": 3.973, "c": 15.095}, "sites": [["Sr", "3a", 0, 0, 0], ["C", "3b", 0, 0, 0.5], ["N", "6c", 0, 0, 0.4185]], "relaxed_in": "r²SCAN", "starting_structure": "a measured one from the Crystallography Open Database"}, "ground_state": {"method": "r²SCAN", "program": "our DFT code", "energy_above_hull_meV_per_atom": 0, "magnetic_order": "none"}, "notes_on_the_results": {"notes": ["VASP then ran DD-RSH-CAM on two of the defect's structures and on the perfect cell, with the atoms held. Those are the states that were stable in r²SCAN or might become so, and the hybrid hasn't tested any other charge. The valence-band top is the perfect cell's highest level, moved by r²SCAN's step from its k-point to the true top, and the gap of 6.0 eV is DD-RSH-CAM's by our DFT code. DD-RSH-CAM's share of exact exchange falls from 100% at short range to 33% at long range, which is the inverse of the crystal's electronic permittivity, and is half way between at 0.4 Å.", "As the Fermi level rises through the gap, the defect's charge goes from +1 to −1. (+1/−1) lies 5.49 eV above the valence-band top and 0.48 eV below the conduction-band bottom. It takes more than one electron at once (negative U), and there the charge 0 lies 0.33 eV higher by a hydrogen-like estimate.", "Counting from the valence-band top, the study from r²SCAN's energies, in HSE06's gap of 4.4 eV, has (+1/−1) at 4.13 eV. That puts (+1/−1) 0.25 eV below HSE06's conduction-band bottom.", "At a charge of +1, it has 6 N at 2.39 Å, where Sr had 6 N at 2.63 Å. At a charge of −1, it has 6 N at 2.26 to 2.77 Å and 1 C at 2.53 Å, where Sr had 6 N at 2.63 Å, and lies 0.4 Å off the site.", "At a charge of −1, DD-RSH-CAM leaves a force of 0.9 eV/Å, net of any in the perfect cell, on an atom, so that state might gain up to some tenths of an eV by relaxing.", "Another form of this crystal is 1 meV per atom lower, so this one may be unstable to a distortion that this supercell can't hold."]}, "run_times": {"this_property": ["Our DFT code, r²SCAN DFPT permittivity and Born charges with their ground state (4 atoms, 196 k-points, further k-points of its own for the field's response): 9 s on 4 vCPUs (AMD EPYC).", "Our DFT code, RPA@r²SCAN dielectric matrix at one q-point with its ground state (4 atoms, 2×2×2 k-mesh, 617 empty bands, 150 eV screening cutoff): 5 s on 4 vCPUs (AMD EPYC).", "Our DFT code, DD-RSH-CAM single point (4 atoms, 108 k-points): 7 s on 16 vCPUs (AMD EPYC).", "Our DFT code, DD-RSH-CAM's screened stand-in single point with band energies (4 atoms, 108 k-points, bands at 2 k-points): 13 s on 16 vCPUs (AMD EPYC).", "Our DFT code, r²SCAN single point (4 atoms, 196 k-points): 4 s on 4 vCPUs (AMD EPYC).", "Our DFT code, HSE06 single point with band energies (4 atoms, 108 k-points, bands at 2 k-points): 7 s on 16 vCPUs (AMD EPYC).", "Our DFT code, r²SCAN single point with band energies (4 atoms, 320 k-points, bands at 4 k-points): 6 s on 4 vCPUs (AMD EPYC).", "Our DFT code, r²SCAN DFPT Γ-point phonons, permittivity and Born charges with their ground state (4 atoms, 196 k-points, further k-points of its own for the field's response): 16 s on 4 vCPUs (AMD EPYC).", "pydefect, finite-size charge corrections, 12 runs: 2 to 5 s each on 4 vCPUs (AMD EPYC), summing to 39 s.", "Its runs, timed or not, include those on the perfect crystal, and the semilocal search for the defect's structures."]}}